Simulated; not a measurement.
{"formula": "SrIrAl5", "space_group": "P4/mmm", "property": "Bader charges", "method": {"name": "r²SCAN, with Bader's analysis of the density", "program": "our DFT code", "known_error": "In our tests on over 100 crystals, our DFT code's and VASP's mean charges of an element differed by 0.01 e in the median, and by about 0.3 e at most, in perchlorates, where our DFT code's match a calculation with all the electrons."}, "notes": ["Sites are numbered by element in the order of the structure's list, and are given only where an element's atoms differ by 0.05 e or more.", "A Bader charge is not an oxidation state: in a salt it's usually smaller, and in an alloy it also counts how the atoms share the space.", "Our own script averages the atoms' charges, and gives any maximum of the density on a bond between two like atoms of a non-metal or metalloid to those atoms.", "Electrons between the atoms, as in an electride, count as an atom's unless the density has a maximum there.", "The values leave out spin–orbit coupling."], "values": {"mean_charges_e": {"Sr": 1.08, "Ir": -4.98, "Al": 0.78}, "charges_of_unlike_sites_e": {"Al1": -0.6, "Al2": 1.13}, "mean_basin_volumes_Å3": {"Sr": 16.7, "Ir": 42.6, "Al": 15.2}}, "structure": {"cell": {"a": 4.376, "c": 7.061}, "sites": [["Sr", "1a", 0, 0, 0], ["Ir", "1b", 0, 0, 0.5], ["Al", "1c", 0.5, 0.5, 0], ["Al", "4i", 0, 0.5, 0.3127]], "relaxed_in": "r²SCAN", "starting_structure": "a calculated one from the Alexandria database"}, "ground_state": {"method": "r²SCAN", "program": "our DFT code", "energy_above_hull_meV_per_atom": 141, "magnetic_order": "none"}, "run_times": {"this_property": ["Our DFT code, r²SCAN single point with Bader charges (7 atoms, 640 k-points): 27 s on 4 vCPUs (Intel Xeon)."]}}